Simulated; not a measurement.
{"formula": "WRu3", "space_group": "P6_3/mmc", "property": "optical response and colour of a metal", "method": {"name": "r²SCAN", "program": "dft", "known_error": "In our tests on 21 metals, its reflectance near 633 nm missed the measured one by 4 percentage points in the median, but by 19 to 28 in copper, TiN and AuAl₂, and in an earlier test by 38 in VN."}, "notes": ["The spectrum is that of independent particles, without local fields or spin–orbit coupling. The free electrons' damping isn't calculated, but taken as 0.1 eV. The transitions between bands are smeared by 0.1 eV, and their lifetimes, which would smooth peaks and dips, are left out.", "A reflectance is a flat surface's at normal incidence, and the colour is that of its mirror reflection in daylight. They and ε are means over polarisations. The film is free-standing and has that mean ε, and the sunlight is AM1.5G. The sphere is far smaller than the wavelength, and a value for a range is a mean over photon energy. The dip is the lowest clear local minimum from 390 to 750 nm, and its place is only rough.", "The lowest plasmon is taken as the first energy at which ε₁ rises through zero with an ε₂ under 2, or under 5 if that zero is sharp. The strongest peak of energy loss can lie far higher. Over 8 eV ε₁ often grazes zero, so the plasmon can be many eV wide, and another zero could have counted. Its energy hasn't been tested against measurement."], "values": {"unscreened_plasma_energy_of_free_electrons_eV": 5.67, "least_unscreened_plasma_energy_over_polarisations_eV": 4.97, "polarisation_of_plasmon_and_onset": "along c", "lowest_plasmon_eV": 11.16, "interband_onset_eV": null, "reflectance_percent": {"450 nm": 61, "550 nm": 62, "633 nm": 60, "650 nm": 59}, "permittivity_at_633_nm": {"ε1": 10, "ε2": 37}, "dip_in_reflectance": {"wavelength_nm": 670, "reflectance_percent": 59}, "interband_ε2": {"0.5 eV": 135, "0.75 eV": 51, "1 eV": 43, "1.25 eV": 41, "1.5 eV": 43, "2 eV": 38, "3 eV": 40, "5 eV": 12}, "colour_CIELAB": {"L*": 83, "a*": 0, "b*": 0, "C*": 0}, "sunlight_absorbed_by_an_opaque_piece_percent": 34, "daylight_through_a_10_nm_film_percent": 10, "width_of_hyperbolic_range_eV": 0.0, "absorption_of_a_small_sphere_in_water_um2_per_um3": {"400 to 700 nm": 6.6, "700 to 1350 nm": 3.4}, "mean_interband_ε2_from_800_to_2500_nm": 54}, "structure": {"cell": {"a": 5.468, "c": 4.338}, "sites": [["W", "2c", "1/3", "2/3", 0.25], ["Ru", "6h", 0.8333, 0.6666, 0.25]], "relaxed_in": "r²SCAN", "starting_structure": "a calculated one from the Materials Project"}, "ground_state": {"method": "r²SCAN", "program": "dft", "energy_above_hull_meV_per_atom": 0, "magnetic_order": "none"}, "notes_on_the_results": {"notes": ["The free electrons' plasma energy is 5.67 eV (5.0 across c and 6.9 along c). The plasmon is given for light polarised along c, where the crystal conducts best. That polarisation's ε₁ first rises through zero at 1.62 eV, but with an ε₂ of 24 that is too damped to count as a plasmon. The lowest zero that is sharp, or has little loss, is the plasmon at 11.16 eV.", "For light polarised along c, the ε₂ of the transitions between bands is already over 1 at 0.3 eV, the lowest energy that is looked at, so no onset is given. A clear window, in which it stays under 1 just above the plasmon, is looked for only where the plasmon lies under 5 eV.", "The absorption of a small sphere of it in water has no strong, clear peak between 0.5 and 5 eV, but rises to 27 μm² per μm³ by 5 eV. The sphere's plasmon needs ε₁ near −3.5 and a small ε₂.", "From 0.93 eV to 1.52 eV, ε₁ is negative for one polarisation and positive for another, and that is the widest of several such stretches. But to count as hyperbolic it has to be larger in size than ε₂ in both, and no such range is 0.05 eV wide. Within that stretch it comes nearest at 1.28 eV, where ε is 14 + 51i across c and −19 + 27i along c."]}, "run_times": {"this_property": ["r²SCAN single point with independent-particle optics (8 atoms, 640 k-points, 76 empty bands): 24 min on 4 vCPUs (AMD EPYC)."]}}